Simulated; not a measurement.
{"step": "SiH2Br* → SiH2* + Br*", "face": "C49-TiSi₂(021)", "about": "Part of a network of reactions for the thermal atomic layer deposition of TiSi2 on itself. The slab was cut from the crystal at rev-vdW-DF2's lattice (a = 3.537, b = 13.585, c = 3.572 Å), and is 8.6 Å thick, with its lowest 56% of atoms held and Si outermost. In rev-vdW-DF2 it had the lowest surface energy, by only 0.1%, of 34 endings of 9 low-index faces that aren't polar, each in its smallest cell, at chemical potentials midway between those of the film's equilibria with its two neighbouring solids. In rev-vdW-DF2's tests of this slab with Cl, CO and an adatom, a finer k-mesh than the energies' moved an energy of adsorption by up to 0.010 eV (0.7%), a wider cell (where the site was the same) by 0.01 eV (0.8%), and more held layers by 0.04 eV (3.3%), where the percentages are of those energies' mean size. By rev-vdW-DF2's static energies this ending would take up more Si even at the film's Si-poor limit, so a lone fragment here binds to a face that would probably be partly covered. The solid TiSi2 of a cycle's reactions is the usual form, against which this one's static energy is -0.015 eV an atom in rev-vdW-DF2. The film is taken to be this form of the crystal, though it may grow in another, or be amorphous.", "method": "Plane-wave PAW DFT in our DFT code. rev-vdW-DF2 made the structures and vibrations, from starts that learned potentials proposed, and r²SCAN+rVV10, optB88-vdW and RPBE are single points on those structures. optB88-vdW is close kin to rev-vdW-DF2, so their agreement shows little, and RPBE has no dispersion, so it binds large fragments too weakly. A star marks what is adsorbed. Each fragment is alone in its cell on a clean face, where a film that grows is crowded and rough. Energies are electronic, with no zero-point energy unless they say so. The slab is Ti30Si60, with its lowest 50 atoms held, in a cell of 1.36 nm² by 25 Å, with a dipole correction. Its k-mesh is 2×2 shifted for structures and 3×3 for energies, which are extrapolated from a Gaussian smearing of 0.2 eV. Each energy had a search for lower electronic states. rev-vdW-DF2's also tested for a magnet, and the other methods have spin only where it found one. Wavenumbers are with the slab held still, so by the reduced mass the stretch of a bond to one of its atoms is too low, by up to about half where that atom is much the lighter. Reactants and products are each at their lowest found, and apart, from runs that aren't among those timed here. Atoms count as bonded within 1.22 times the sum of their covalent radii plus 0.1 Å, and hollows of different stacking aren't told apart.", "search": "The learned potential PET-MAD began 18 scans and 40 guesses with the bonds half made, and refined the lowest, which it also tried at 24 other places. Another learned potential climbed from 32 copies of the lowest tops. DFT tried 3 of the lowest paths, and a lower one may exist. Moves between sites and conformers are taken to be faster than the step. One calculator jumped between all these structures, which is the likely cause of any warning on its trajectory's energy.", "known_errors": ["Against 15 barriers of small molecules on Ru, Rh, Ir and NiAl, derived from measurements (three are those of functionals that match molecular beams, one of them RPBE), the mean absolute error was 0.41 eV (46% of the mean size) in rev-vdW-DF2, 0.50 (55%) in r²SCAN+rVV10, 0.35 (39%) in optB88-vdW and 0.16 (18%) in RPBE. On average rev-vdW-DF2 put the 7 from the gas 0.56 eV (77%) too low, the 5 splittings on the surface 0.29 eV (31%) too low and the 3 recombinations 0.28 eV (22%) too high. In rev-vdW-DF2, 29 differences between them of over 0.2 eV (0.87 on average) were 58% off, and 86% had the right sign. So rev-vdW-DF2 missed our pass mark (0.2 eV and 25%, with differences under 50% off and 85% right in sign). RPBE met it. Trends between faces are barely tested. No measured case had a halogen, a precursor or a large ligand, or was on Mo or a silicide.", "A random 162 steps were searched again on PET-MAD alone, about three times as hard and from another seed. In rev-vdW-DF2 its top was over 0.1 eV lower (about 14% of a typical barrier) in 24, and that much higher in 11. Only 10 of the lower ones were converged saddles that lead to the products, and those were at most 0.5 eV lower.", "As a test of the program alone, VASP made r²SCAN+rVV10 single points on the same structures for 1099 steps of smaller fragments without spin. Its barriers differed from our DFT code's by a mean 0.004 eV (0.6% of their mean size), and by at most 0.03."], "outcome": "The top is a saddle that was converged on DFT's forces, with a negative curvature along its mode. DFT relaxations from its two sides gave the structures before and after it. Those could stop at 0.05 eV/Å, so either may be a shelf and no true minimum.", "top_above_the_reactants_eV": {"rev-vdW-DF2": 0.6, "r²SCAN+rVV10": 0.66, "optB88-vdW": 0.68, "RPBE": 0.63, "range": "0.08 eV, 12% of their mean size (0.08 eV without RPBE)"}, "reaction_energy_eV": {"rev-vdW-DF2": -0.42, "r²SCAN+rVV10": -0.54, "optB88-vdW": -0.33, "RPBE": -0.19, "range": "0.35 eV, 95% of their mean size (0.21 eV without RPBE)", "signs": "agree"}, "rates": {"about": "By transition-state theory, at kT/h over the highest in free energy of the top and the two sides, with no tunnelling, diffusion or count of equivalent paths. Where two fragments meet, a constant is per site, and is to be multiplied by both coverages. The adsorbate's atoms vibrate harmonically on a rigid slab, with imaginary modes and those under 50 cm⁻¹ raised to that, which understates the entropy of what is loosely bound.", "°C": [200, 300, 400], "forward": {"rev-vdW-DF2_zero_point_change_to_the_top_eV": -0.06, "rev-vdW-DF2_prefactor_over_the_top_at_300_°C_per_s": "3.6e+12", "log10_rate_constant_per_s": {"rev-vdW-DF2": [6.7, 7.8, 8.5], "r²SCAN+rVV10": [6.2, 7.3, 8.1], "optB88-vdW": [6.0, 7.1, 8.0], "RPBE": [6.4, 7.5, 8.3], "range": [0.7, 0.7, 0.5], "range_without_RPBE": [0.7, 0.7, 0.5]}}, "backward": {"rev-vdW-DF2_zero_point_change_to_the_top_eV": -0.03, "rev-vdW-DF2_prefactor_over_the_top_at_300_°C_per_s": "8.3e+12", "log10_rate_constant_per_s": {"rev-vdW-DF2": [2.3, 4.2, 5.5], "r²SCAN+rVV10": [0.5, 2.7, 4.2], "optB88-vdW": [2.5, 4.3, 5.6], "RPBE": [4.4, 5.9, 7.0], "range": [3.9, 3.2, 2.8], "range_without_RPBE": [2.0, 1.6, 1.4]}}}, "in_rev-vdW-DF2": {"apart": {"SiH2Br*": "Si to 1 Si and 1 Ti; H to 1 Ti", "Br*": "Br to 1 Si and 1 Ti", "SiH2*": "Si to 2 Si and 2 Ti; H to 1 Ti"}, "along_the_path": {"before": {"eV_against_the_top_on_the_structures_mesh": -0.16, "parting_Si1–Br4_Å": 2.27, "bonded": "Si to 1 Si and 1 Ti; H to 1 Ti"}, "top": {"eV_against_the_top_on_the_structures_mesh": 0.0, "parting_Si1–Br4_Å": 2.6, "bonded": "Si to 2 Si and 1 Ti; H to 1 Ti; Br to 1 Si"}, "after": {"eV_against_the_top_on_the_structures_mesh": -0.49, "parting_Si1–Br4_Å": 4.01, "bonded": "Si to 2 Si and 2 Ti; H to 1 Ti; Br to 1 Si"}}, "at_the_top": {"bonds_to_the_slab_Å": {"Si1–Si(s)": [2.3, 2.59], "Si1–Ti(s)": [2.66], "H2–Ti(s)": [1.9], "Br4–Si(s)": [2.61]}, "own_bonds_Å": {"Si1–H2": 1.65, "Si1–H3": 1.49, "Si1–Br4": 2.6}, "bader_charge_e": -0.52, "bader_charges_e": {"Si1": 1.16, "H2": -0.58, "H3": -0.58, "Br4": -0.53}, "work_function_eV": {"clean": 4.95, "with_it": 4.96}, "d_band_centre_of_the_bonded_atoms_when_clean_eV": 1.01, "largest_move_of_a_slab_atom_Å": 0.24, "wavenumbers_cm-1": "119i 46 72 138 202 301 450 584 628 1079 1214 2159", "structure_Å": "Si1 0.00 0.00 1.20; H2 -0.57 1.36 0.45; H3 0.81 0.32 2.40; Br4 -2.21 0.41 2.50; Ti(s) -0.78 0.58 -1.27; Si(s) 1.94 0.78 -0.32; Si(s) -0.60 -1.95 0.15; Si(s) -3.15 0.42 0.07"}}, "run_times": ["a search for a fragment's poses with the learned potential PET-MAD (94 atoms): 139 s on 16 vCPUs (AMD EPYC).", "a search for a step's saddles with the learned potential PET-MAD (94 atoms): 1,048 s on 16 vCPUs (Intel Xeon).", "rev-vdW-DF2 search for a saddle and its ends in our DFT code, with the learned potential PET-MAD choosing the steps, 2 runs (94 atoms): 520 to 1,768 s each on 16 vCPUs (Intel Xeon).", "rev-vdW-DF2 relaxation of a slab in our DFT code (90 atoms): 52 s on 16 vCPUs (Intel Xeon).", "rev-vdW-DF2 single point on a slab in our DFT code, with a search for lower electronic states, 3 runs (90 to 94 atoms): 31 to 283 s each on 16 vCPUs (AMD EPYC, Intel Xeon).", "r²SCAN+rVV10 single point on a slab in our DFT code, with a search for lower electronic states, 2 runs (90 to 94 atoms): 119 to 140 s each on 16 vCPUs (AMD EPYC).", "optB88-vdW single point on a slab in our DFT code, with a search for lower electronic states, 2 runs (90 to 94 atoms): 33 to 47 s each on 16 vCPUs (AMD EPYC).", "RPBE single point on a slab in our DFT code, with a search for lower electronic states, 2 runs (90 to 94 atoms): 44 to 108 s each on 16 vCPUs (AMD EPYC, Intel Xeon).", "searches for saddles and their ends with a learned potential, and not DFT (94 atoms): 21 s on one shared H100.", "rev-vdW-DF2 force constants of an adsorbate by finite differences in our DFT code (94 atoms): 275 s on 16 vCPUs (AMD EPYC)."]}